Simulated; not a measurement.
{"formula": "Ba2Ni2ClF7", "space_group": "P2_1/m", "property": "lattice thermal conductivity", "of": {"temperature_K": 300}, "method": {"name": "the phonons' Boltzmann equation with three-phonon, four-phonon and isotope scattering but none by spins, and wave-like tunnelling between branches, on forces from r²SCAN+U", "program": "The DFT code, phono3py 4.13 and FourPhonon 1.3, with our own scripts for the force constants", "known_error": "In our test of r²SCAN near 300 K on 7 crystals with such strongly damped phonons, it was typically a factor of 1.4 from the measured value, and mostly too low. None of those was a metal or a magnet, or held hydrogen."}, "notes": ["The conductivity is a mean over directions, for the perfect lattice as it is at 0 K, whether or not that survives to this temperature.", "The force constants were fitted to the forces in 70 randomly displaced supercells, with Born charges found by perturbation theory with PBEsol+U, on the crystal as relaxed in that, with a U of 6.2 eV on Ni.", "The forces are those of the ferrimagnetic state that was calculated, at 0 K. Heat that the spins carry is left out, and so is their scattering of phonons. That scattering would lower the lattice's part, above all where the spins are disordered. In our test at 300 K, MnF₂, MnO and MnTe, and NiO and Fe₂O₃ with a U, came out at 0.7 to 1.4 times their measured conductivities, but Cr₂O₃ at 3.4 times.", "The strongest bonds set the cubic forces' share, which says little of a loosely held atom.", "The carriers' medians are weighted by the heat that each mode carries, and that of the free path needn't be the product of the other two. These medians follow whichever modes still carry the heat, so more scattering can raise them.", "Branches are counted from the lowest at each wavevector.", "The phonons' mesh has 245 wavevectors, and a listed mode's share of the heat is that of all its equivalent wavevectors together. The modes nearest Γ also stand for the longer waves that the mesh misses, so their shares, and those of the lowest frequencies, depend on the mesh. The four-phonon rates are sampled at random, so the lifetime and share of a mode that is scattered mostly that way can be far off.", "Tunnelling between branches is in the conductivity, and is left out of the shares of the heat and of the medians.", "An element's sites are numbered in the order in which the structure lists them.", "The heat capacity and the diffusivity too are the vibrations' alone.", "Wavevectors q are in the reciprocal axes of the conventional cell.", "The remaining notes are on the crystal's structure and ground state.", "In our tests on five chlorides and bromides, the gap in r²SCAN with a U was up to 1.5 eV too narrow. We have tested no fluoride, whose gap may be several eV too narrow.", "r²SCAN+U can choose the wrong magnetic order, or give one to a crystal that really has none."], "caution": "Some of these results are doubtful; see the notes after them.", "structure": {"cell": {"a": 7.619, "b": 5.788, "c": 8.814, "beta": 106.7}, "sites": [["Ba", "2e", 0.169, 0.25, 0.4113], ["Ba", "2e", 0.2065, 0.25, 0.9284], ["Ni", "2e", 0.6737, 0.25, 0.2665], ["Ni", "2e", 0.685, 0.25, 0.826], ["Cl", "2e", 0.6213, 0.25, 0.5321], ["F", "2e", 0.7464, 0.25, 0.0644], ["F", "4f", 0.127, 0.5094, 0.1579], ["F", "4f", 0.1398, 0.5037, 0.6558], ["F", "4f", 0.4938, 0.4978, 0.1738]], "relaxed_in": "r²SCAN+U (U = 2.4 eV on Ni)", "starting_structure": "a measured one from the Crystallography Open Database"}, "values": {"conductivity_W_per_m_K": 1.7, "conductivity_by_axis_W_per_m_K": {"a": 1.3, "b": 2.1, "c": 1.5}, "isotopically_pure_conductivity_W_per_m_K": 1.7, "conductivity_in_100_nm_grains_W_per_m_K": 1.4, "conductivity_by_axis_within_one_100_nm_grain_W_per_m_K": {"a": 1.0, "b": 1.9, "c": 1.3}, "frequency_below_which_heat_is_carried_in_100_nm_grains_cm-1": {"50%": 51, "90%": 217}, "percent_of_heat_by_the_lowest_three_branches_in_100_nm_grains": 63, "lattice_thermal_diffusivity_mm2_per_s": 0.7, "isochoric_heat_capacity_MJ_per_m3_K": 2.38, "heat_carriers": {"median_free_path_nm": 15, "median_speed_km_per_s": 2.2, "median_lifetime_ps": 6.2, "percent_of_heat_capacity_that_carries_half_the_heat": 0.56}, "frequency_below_which_heat_is_carried_cm-1": {"50%": 43, "90%": 173}, "percent_of_heat_by_frequency_cm-1": {"0 to 50": 59, "50 to 100": 24, "100 to 150": 5, "150 to 200": 3, "200 to 250": 2, "250 to 300": 2, "over 300": 5}, "percent_of_heat_by_branch": {"1": 28, "2": 24, "3": 19, "4": 1, "5": 1, "6": 1, "7 to 72": 25}, "modes_that_carry_the_most_heat": [{"branch": 1, "at": "q = (1/7, 0, 0)", "equivalent_wavevectors": 2, "frequency_cm-1": 13, "speed_km_per_s": 2.0, "lifetime_ps": 100, "percent_of_heat": 4.5}, {"branch": 2, "at": "q = (0, 1/7, 0)", "equivalent_wavevectors": 2, "frequency_cm-1": 24, "speed_km_per_s": 2.8, "lifetime_ps": 29, "percent_of_heat": 3.6}, {"branch": 3, "at": "q = (0, 1/7, 0)", "equivalent_wavevectors": 2, "frequency_cm-1": 41, "speed_km_per_s": 4.7, "lifetime_ps": 10, "percent_of_heat": 3.5}, {"branch": 2, "at": "q = (0, 0, 1/5)", "equivalent_wavevectors": 2, "frequency_cm-1": 22, "speed_km_per_s": 2.8, "lifetime_ps": 33, "percent_of_heat": 3.4}, {"branch": 1, "at": "q = (0, 0, 1/5)", "equivalent_wavevectors": 2, "frequency_cm-1": 17, "speed_km_per_s": 2.6, "lifetime_ps": 36, "percent_of_heat": 3.2}, {"branch": 3, "at": "q = (0, 1/7, 1/5)", "equivalent_wavevectors": 4, "frequency_cm-1": 55, "speed_km_per_s": 4.4, "lifetime_ps": 6.4, "percent_of_heat": 2.9}, {"branch": 3, "at": "q = (0, 0, 1/5)", "equivalent_wavevectors": 2, "frequency_cm-1": 38, "speed_km_per_s": 4.7, "lifetime_ps": 9.5, "percent_of_heat": 2.8}, {"branch": 3, "at": "q = (1/7, 0, 0)", "equivalent_wavevectors": 2, "frequency_cm-1": 29, "speed_km_per_s": 4.4, "lifetime_ps": 12, "percent_of_heat": 2.6}], "heat_capacity_weighted_anharmonic_linewidth_percent_of_frequency": 4.8, "cubic_forces_at_classical_thermal_displacements_percent_of_harmonic": 22, "four_phonon_percent_of_heat_carrying_phonons_scattering": 15, "tunnelling_percent_of_conductivity": 25}, "ground_state": {"method": "r²SCAN+U", "program": "dft", "energy_above_hull_meV_per_atom": 0, "magnetic_order": "ferrimagnetic"}, "notes_on_the_results": {"notes": ["The conductivity would be 17% higher without four-phonon scattering, and unchanged in the relaxation-time approximation.", "Our own correction for the longest sound waves, which phono3py's mesh samples poorly, gives 13% of the conductivity.", "The grains' walls are taken to scatter every phonon. The conductivity in grains includes 0.42 W/(m K) of tunnelling, which was calculated again with the walls' scattering added to the modes' widths. The values by axis within one grain include tunnelling.", "Tunnelling isn't calculated again for the mean values without four-phonon scattering and with one isotope of each element, but is held at 0.42 W/(m K).", "By the fitted force constants, the lowest optical mode at Γ is 52 cm⁻¹, with 84% of its kinetic energy on F (70% on F4) and 12% on Ni; and the lowest mode of the waves that double the cell, at q = (0, 0, 1/2), is 39 cm⁻¹, moving the atoms mostly along a, with 60% of its kinetic energy on Ba (53% on Ba2), 22% on F and 18% on Ni. Under 40 cm⁻¹ the fit can be off by tens of cm⁻¹, and can hide a weak instability. A mode can be low because its atoms are heavy, so these shares needn't show which atom is held most loosely.", "At 300 K its phonons are strongly damped. Heat then also shifts their frequencies, which is left out, and can change the value by a third or more.", "A separate calculation of its harmonic spectrum, by frozen waves, found no imaginary mode at its own wavevectors.", "The remaining notes are on the crystal's structure and ground state.", "Its opposed Ni moments are equal, as in an antiferromagnet, and it counts as ferrimagnetic only because no symmetry relates their sites."]}, "run_times": {"this_property": ["Drawing of randomly displaced supercells: 2 s on 4 vCPUs (AMD EPYC).", "r²SCAN+U single point, 74 runs (spin-polarised): from 20 s (72 atoms, 4 k-points) to 85 s (120 atoms, 6 k-points) on 16 vCPUs (AMD EPYC), summing to 54 min.", "PBEsol+U single point (24 atoms, 24 k-points, spin-polarised): 23 s on 4 vCPUs (AMD EPYC).", "PBEsol+U single point (24 atoms, 120 k-points, spin-polarised): 23 s on 16 vCPUs (AMD EPYC).", "PBEsol+U relaxation (24 atoms, 24 k-points, spin-polarised, 5 steps): 17 s on 16 vCPUs (AMD EPYC).", "PBEsol+U single point with band energies, 2 runs (24 atoms, 120 k-points, spin-polarised): 39 s (bands at 40 k-points) and 46 s (bands at 85 k-points) on 16 vCPUs (AMD EPYC).", "PBEsol+U DFPT permittivity and Born charges with their ground state (24 atoms, 24 k-points, further k-points of its own for the field's response, spin-polarised): 73 s on 16 vCPUs (AMD EPYC).", "phono3py and FourPhonon, phonon Boltzmann transport with three-phonon scattering and randomly sampled four-phonon processes, after a fit of force constants to given forces (24 atoms, 245 three-phonon q-points): 6.8 min on 16 vCPUs (AMD EPYC).", "Together these used 17 vCPU-hours."]}}